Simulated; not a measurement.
{"series": "Guests making the same hops into vacancies of amorphous ZrB₂, in which only the guest changes", "guest": "Mo", "host": "amorphous ZrB₂", "what": "One Mo atom on a site of Zr, hopping into a vacancy of that site's element beside it. A real glass needn't diffuse by vacancies, which can close up, above all when it's warm.", "method": "Plane-wave PAW DFT in our DFT code, in neutral cells at the host's own lattice, with a Gaussian smearing of 0.1 eV and no vibrational terms. r²SCAN relaxed the atoms to about 0.025 eV/Å, and ran climbing-image elastic bands to 0.06, at the one k-point (¼, ¼, ¼) and without the program's default test that a top has only one unstable direction. Its energies are single points with a search for lower electronic states, on a shifted 2×2×2 mesh, with a smooth cutoff centred on 510 eV, and are extrapolated to no smearing. PBEsol and RPBE have the same structures, scaled to the host's volume in that functional, with no relaxation or search of their own, so a very low barrier can come out negative. They start from r²SCAN's state, or for a foreign guest from V to Ni afresh, with a moment on it.", "search": "The learned potential PET-MAD-S 1.6 tried 24 random vacancies, each with up to three of its nearest like atoms. 23 stayed open at both ends of a hop with a barrier, and each took its easiest such hop. r²SCAN ran 12 of them for the host's own atom, and these are among those that it confirmed. So they aren't a fair sample of all its sites, and probably favour that atom over a guest. A guest starts from that atom's band. The potential also relaxed three bowed paths for it, and r²SCAN ran the lowest that went another way, if that was about as low. Other neighbours' hops, and the vacancy's way back round the guest, weren't tried.", "definitions": "The substitution energy is that of exchanging a host atom for the guest, with both elements as reservoirs. It and the binding count from any lower state to which the host relaxed once its atom was put back (host_settled_by_eV). A vacancy's formation energy is against its own element too. The binding is positive where the guest makes the vacancy cheaper to form. The barrier is the path's top over its start. The activation over the host's own atom is the guest's barrier, less that atom's on the same hop and less the binding. An element's reference is its crystal, relaxed in each functional: body-centred cubic Mo; hexagonal close-packed Zr. A rate is (kT/h) exp(−barrier/kT), with that prefactor assumed, for a guest that is already at the start. It ignores the hop back, and so is no rate of diffusion. Neighbours lie within 0.45 Å of the sum of the two covalent radii. Charges and volumes are Bader's, and are null where the program warned of unstable basins at or beside the guest, and for Be, whose charges proved erratic. Moments are Hirshfeld's, and in a host that is otherwise no magnet a small one on the cell alone may be an artefact. atoms_near lists those within 3.6 Å of the guest, by their x, y and z from it in Å. band is at the one k-point, and gives each image's distance of the guest from its start in Å, and its energy in eV. Of the other bands, an unfinished one was usually stopped as too high, so its top is no saddle, and one to no well ends under 0.05 eV below its top. band's_warnings are the program's own codes. estimated_change_at_a_relaxed_volume_eV comes from the pressures and the bulk modulus, and isn't included in any value.", "lab_check": "This sort of host hasn't been checked. In metallic glasses, changes between guests in the main method's mean activation over the host's own atom missed those in measured activation energies of diffusion by 105% of their size.", "known_errors": "Sites differ, and one guest's barriers in one host scatter by a median 60% of their mean. A missed path leaves a barrier too high. Twice as many bowed paths from another seed moved 48 barriers by a mean of 0.000 eV (0.0% of their mean size). Going from the one k-point to the mesh moved 1309 barriers of voids and vacancies by a mean of 0.05 eV (5% of their mean size), and a 3×3×3 mesh then moved 16 voids' barriers by a mean of 0.02 eV (1% of their mean size). VASP's r²SCAN, on the same structures, differed from 23 barriers by a mean of 0.005 eV (0.5% of their mean size). The test of a top's order left 13 voids' barriers unchanged, 12 of them in metallic glasses. Three more, in trial cells of nitrides, gave no comparison, as the repeat found a lower start. No larger cell was tried.", "the_host": {"cells": "3 periodic cells with no surface, chosen from four or five for a low energy and no strong Bragg peak, though so small a cell can be partly ordered or demixed. Learned potentials quenched them from the melt (NEP89, under 1 GPa, at about 9 and 40 K/ps). The learned PET-MAD-S 1.6 annealed each briefly and kept whichever of 600 or more local disturbances, swaps of unlike atoms among them, lowered it, and r²SCAN relaxed it to about zero stress. Such a glass can still settle further, and a deposited film can be more porous, less pure or crystalline.", "atoms_in_a_cell": {"B": 80, "Zr": 40}, "in_r²SCAN_without_spin": {"density_g_cm3": 5.58, "one_cell's_rough_bulk_modulus_GPa": 190, "states_at_the_Fermi_level_per_eV_and_atom": 0.25, "mean_Bader_charges_e": {"B": -0.79, "Zr": 1.57}}}, "over_the_hops": {"on_Zr_sites": {"substitution_energy_eV": {"count": 4, "mean": {"r²SCAN": 1.21, "PBEsol": 1.14, "RPBE": 1.06}, "r²SCAN's_range": [0.27, 1.96], "r²SCAN's_standard_error": 0.42, "methods'_agreement_beyond_0.05_eV": {"on_each_member's_sign": {"agree": 4, "disagree": 0}, "on_each_pair's_order": {"agree": 6, "disagree": 0}}}, "binding_to_the_vacancy_eV": {"count": 4, "mean": {"r²SCAN": 0.01, "PBEsol": 0.03, "RPBE": 0.01}, "r²SCAN's_range": [-0.26, 0.28], "r²SCAN's_standard_error": 0.11, "methods'_agreement_beyond_0.05_eV": {"on_each_member's_sign": {"agree": 3, "disagree": 0, "too_close_to_tell": 1}, "on_each_pair's_order": {"agree": 6, "disagree": 0}}}, "barrier_eV": {"count": 4, "mean": {"r²SCAN": 2.18, "PBEsol": 2.35, "RPBE": 2.17}, "r²SCAN's_range": [1.7, 2.69], "r²SCAN's_standard_error": 0.23, "methods'_agreement_beyond_0.05_eV": {"on_each_member's_sign": {"agree": 4, "disagree": 0}, "on_each_pair's_order": {"agree": 6, "disagree": 0}}}, "activation_over_the_host's_own_atom_eV": {"count": 4, "mean": {"r²SCAN": 0.88, "PBEsol": 0.92, "RPBE": 0.84}, "r²SCAN's_range": [0.13, 2.1], "r²SCAN's_standard_error": 0.44, "methods'_agreement_beyond_0.05_eV": {"on_each_member's_sign": {"agree": 4, "disagree": 0}, "on_each_pair's_order": {"agree": 6, "disagree": 0}}}}}, "hops": [{"hop": 1, "cell": 1, "between_sites_of": "Zr", "barrier_eV": {"r²SCAN": 1.7, "PBEsol": 1.87, "RPBE": 1.7}, "end_over_start_eV": {"r²SCAN": -1.11, "PBEsol": -1.01, "RPBE": -1.04}, "substitution_energy_eV": {"r²SCAN": 1.96, "PBEsol": 1.9, "RPBE": 1.75}, "binding_to_the_vacancy_eV": {"r²SCAN": 0.28, "PBEsol": 0.27, "RPBE": 0.24}, "activation_over_the_host's_own_atom_eV": {"r²SCAN": 0.34, "PBEsol": 0.4, "RPBE": 0.34}, "barrier_of_the_host's_own_atom_eV": {"r²SCAN": 1.09, "PBEsol": 1.2, "RPBE": 1.11}, "vacancy's_formation_energy_with_no_guest_eV": {"r²SCAN": 4.15, "PBEsol": 4.43, "RPBE": 3.87}, "log10_of_the_hop's_rate_per_s": {"100 °C": {"r²SCAN": -10.1, "PBEsol": -12.3, "RPBE": -10.0, "spread": 2.3}, "400 °C": {"r²SCAN": 0.4, "PBEsol": -0.8, "RPBE": 0.4, "spread": 1.2}}, "in_r²SCAN": {"with_no_vacancy": {"distance_from_the_site_Å": 0.4, "neighbours": {"B": {"count": 8, "shortest_Å": 2.27, "mean_Å": 2.47}, "Zr": {"count": 7, "shortest_Å": 2.85, "mean_Å": 3.21}}, "charge_e": 0.58, "volume_Å³": 16.2, "moment_μB": 0.0}, "at_the_start": {"neighbours": {"B": {"count": 8, "shortest_Å": 2.23, "mean_Å": 2.45}, "Zr": {"count": 6, "shortest_Å": 2.84, "mean_Å": 3.25}}, "charge_e": 0.66, "volume_Å³": 16.6, "moment_μB": 0.0, "atoms_near": "B -1.11 -0.30 -1.92; B -0.44 -1.85 -1.31; B 1.74 0.86 -1.31; B 2.29 -0.64 -0.55; B 1.23 -2.00 -0.66; B -2.05 -1.20 -0.79; B -1.66 1.98 0.10; B 1.02 1.14 2.25; Zr 1.49 -1.38 1.98; B 0.07 -2.92 0.26; Zr 1.06 -0.75 -2.84; Zr 0.10 3.10 1.02; Zr 2.91 1.46 0.72; Zr -3.35 0.38 0.53; B 0.44 0.11 3.48; Zr -1.93 -2.45 1.66; B -2.16 2.20 1.82"}, "at_the_top": {"neighbours": {"B": {"count": 7, "shortest_Å": 2.03, "mean_Å": 2.41}, "Zr": {"count": 4, "shortest_Å": 2.95, "mean_Å": 3.16}}, "charge_e": 0.73, "volume_Å³": 17.6, "moment_μB": 0.8, "cell's_moment_μB": 0.8, "moment's_size_in_each_method_μB": {"r²SCAN": 0.8, "PBEsol": 0.0, "RPBE": 0.4}, "atoms_near": "B -0.49 -1.35 -1.43; B -1.28 1.57 1.01; B -1.42 -1.86 -0.12; B -2.02 1.28 -0.42; B 2.40 -0.06 -0.69; B -0.59 2.43 -0.31; B 0.18 -2.72 -0.50; Zr 0.84 2.27 1.68; Zr -2.73 -0.42 1.25; B -0.58 -0.66 -2.98; Zr 1.72 -1.68 -2.23; B 2.96 -1.58 0.08; Zr -2.77 -0.53 -1.84; B 1.66 0.31 2.92; B -1.64 1.46 2.62; B 1.90 -2.93 -0.04; B 0.95 3.36 -0.44; B 3.09 1.46 -0.89; B 2.62 0.62 -2.30"}, "moving_most_across_the_top": "the guest", "at_the_end": {"neighbours": {"B": {"count": 9, "shortest_Å": 2.22, "mean_Å": 2.4}, "Zr": {"count": 6, "shortest_Å": 3.07, "mean_Å": 3.22}}, "charge_e": 0.82, "volume_Å³": 14.3, "moment_μB": 0.0}, "jump_Å": 2.78, "neighbours_left_behind": 9, "other_atoms_that_moved_over_1_Å": [], "band": [[0.0, 0.0], [0.4, 0.77], [1.3], [1.7, 1.66], [2.3, 0.52], [2.8, -0.88], [2.8, -1.03]], "moved_with_spin": false, "rise_in_the_cell's_pressure_from_start_to_top_GPa": 0.6, "estimated_change_at_a_relaxed_volume_eV": {"barrier": 0.03}}}, {"hop": 2, "cell": 1, "between_sites_of": "Zr", "barrier_eV": {"r²SCAN": 1.92, "PBEsol": 2.21, "RPBE": 1.97}, "end_over_start_eV": {"r²SCAN": 0.52, "PBEsol": 0.64, "RPBE": 0.6}, "substitution_energy_eV": {"r²SCAN": 1.88, "PBEsol": 1.81, "RPBE": 1.68}, "binding_to_the_vacancy_eV": {"r²SCAN": 0.09, "PBEsol": 0.15, "RPBE": 0.08}, "activation_over_the_host's_own_atom_eV": {"r²SCAN": 0.13, "PBEsol": 0.11, "RPBE": 0.18}, "barrier_of_the_host's_own_atom_eV": {"r²SCAN": 1.7, "PBEsol": 1.94, "RPBE": 1.72}, "vacancy's_formation_energy_with_no_guest_eV": {"r²SCAN": 3.8, "PBEsol": 4.2, "RPBE": 3.57}, "log10_of_the_hop's_rate_per_s": {"100 °C": {"r²SCAN": -13.1, "PBEsol": -16.9, "RPBE": -13.8, "spread": 3.8}, "400 °C": {"r²SCAN": -1.2, "PBEsol": -3.4, "RPBE": -1.6, "spread": 2.2}}, "in_r²SCAN": {"with_no_vacancy": {"distance_from_the_site_Å": 0.2, "neighbours": {"B": {"count": 8, "shortest_Å": 2.38, "mean_Å": 2.46}, "Zr": {"count": 7, "shortest_Å": 2.99, "mean_Å": 3.25}}, "charge_e": 0.69, "volume_Å³": 16.0, "moment_μB": 0.0}, "at_the_start": {"neighbours": {"B": {"count": 9, "shortest_Å": 2.31, "mean_Å": 2.44}, "Zr": {"count": 6, "shortest_Å": 3.02, "mean_Å": 3.2}}, "charge_e": 0.67, "volume_Å³": 15.7, "moment_μB": 0.0, "atoms_near": "B 0.81 0.16 2.15; B 1.63 1.37 0.94; B -2.22 -0.48 -0.59; B -1.00 0.34 2.10; B -1.26 0.03 -2.09; B -2.17 0.67 0.94; B 0.82 -1.48 1.84; B 0.77 -2.39 0.29; B -0.28 1.60 -2.17; Zr -1.79 -2.05 1.30; Zr -0.82 -2.47 -1.66; Zr -0.64 2.81 1.29; Zr 2.03 2.15 -1.16; B 2.63 -2.03 -0.48; Zr 1.17 -0.24 -3.15; B 1.42 1.72 2.54; Zr -2.52 2.00 -1.14; B -0.18 3.19 -1.33; B -0.09 1.26 3.27"}, "at_the_top": {"neighbours": {"B": {"count": 6, "shortest_Å": 2.08, "mean_Å": 2.29}, "Zr": {"count": 3, "shortest_Å": 3.08, "mean_Å": 3.27}}, "charge_e": 0.69, "volume_Å³": 19.1, "moment_μB": 1.0, "cell's_moment_μB": 0.9, "moment's_size_in_each_method_μB": {"r²SCAN": 1.0, "PBEsol": 0.0, "RPBE": 0.5}, "atoms_near": "B -0.77 -1.50 1.21; B 0.83 -1.71 -1.21; B 0.03 2.22 0.48; B -1.33 -0.08 1.92; B -0.50 1.43 1.79; B -0.95 -2.20 -0.39; B 1.67 2.41 0.17; B 2.54 -1.62 -0.62; Zr 0.18 2.46 -1.84; B 1.21 2.13 1.90; Zr 2.12 0.06 -2.39; B 0.44 -1.84 -2.84; B -3.04 0.60 1.52; B -1.29 -3.02 1.23; Zr 1.14 -3.30 0.57; B -2.00 1.42 2.61"}, "moving_most_across_the_top": "the guest", "at_the_end": {"neighbours": {"B": {"count": 9, "shortest_Å": 2.34, "mean_Å": 2.48}, "Zr": {"count": 6, "shortest_Å": 2.93, "mean_Å": 3.33}}, "charge_e": 0.64, "volume_Å³": 17.2, "moment_μB": 0.0}, "jump_Å": 3.51, "neighbours_left_behind": 12, "other_atoms_that_moved_over_1_Å": [], "band": [[0.0, 0.0], [0.1, 0.2], [0.5, 0.74], [1.3, 1.69], [2.0, 2.01], [2.9, 1.25], [3.3, 0.74], [3.5, 0.66]], "moved_with_spin": false, "rise_in_the_cell's_pressure_from_start_to_top_GPa": 0.97, "estimated_change_at_a_relaxed_volume_eV": {"barrier": 0.03}}}, {"hop": 3, "cell": 2, "between_sites_of": "Zr", "barrier_eV": {"r²SCAN": 2.41, "PBEsol": 2.61, "RPBE": 2.38}, "end_over_start_eV": {"r²SCAN": 0.42, "PBEsol": 0.37, "RPBE": 0.44}, "substitution_energy_eV": {"r²SCAN": 0.73, "PBEsol": 0.6, "RPBE": 0.61}, "binding_to_the_vacancy_eV": {"r²SCAN": -0.08, "PBEsol": -0.04, "RPBE": -0.07}, "activation_over_the_host's_own_atom_eV": {"r²SCAN": 0.95, "PBEsol": 0.94, "RPBE": 0.88}, "barrier_of_the_host's_own_atom_eV": {"r²SCAN": 1.54, "PBEsol": 1.71, "RPBE": 1.58}, "vacancy's_formation_energy_with_no_guest_eV": {"r²SCAN": 5.12, "PBEsol": 5.4, "RPBE": 4.78}, "log10_of_the_hop's_rate_per_s": {"100 °C": {"r²SCAN": -19.7, "PBEsol": -22.3, "RPBE": -19.3, "spread": 3.0}, "400 °C": {"r²SCAN": -4.9, "PBEsol": -6.4, "RPBE": -4.7, "spread": 1.7}}, "in_r²SCAN": {"with_no_vacancy": {"distance_from_the_site_Å": 0.1, "neighbours": {"B": {"count": 10, "shortest_Å": 2.31, "mean_Å": 2.47}, "Zr": {"count": 5, "shortest_Å": 2.93, "mean_Å": 3.05}}, "charge_e": 0.65, "volume_Å³": 14.9, "moment_μB": 0.0}, "at_the_start": {"neighbours": {"B": {"count": 10, "shortest_Å": 2.28, "mean_Å": 2.44}, "Zr": {"count": 4, "shortest_Å": 2.92, "mean_Å": 3.02}}, "charge_e": 0.73, "volume_Å³": 14.8, "moment_μB": 0.0, "atoms_near": "B 1.26 0.80 -1.73; B 0.44 1.42 1.80; B 1.93 -0.71 -1.19; B -2.12 -0.90 0.60; B 1.25 -0.04 2.03; B -0.78 -2.00 1.11; B 0.14 -2.50 -0.31; B 0.00 1.96 -1.67; B -1.10 1.92 1.32; B -0.80 2.45 -0.28; Zr -2.56 0.79 -1.17; Zr -1.08 -0.26 2.80; Zr 2.81 0.96 0.51; Zr 0.04 -1.63 -2.70"}, "at_the_top": {"neighbours": {"B": {"count": 5, "shortest_Å": 2.07, "mean_Å": 2.27}, "Zr": {"count": 3, "shortest_Å": 2.96, "mean_Å": 3.09}}, "charge_e": 0.78, "volume_Å³": 17.3, "moment_μB": 0.0, "atoms_near": "B -1.16 -1.59 -0.65; B 1.14 0.55 -1.65; B 0.38 1.21 1.85; B -1.92 -1.03 0.85; B 0.13 1.89 -1.81; B 0.28 -2.70 -1.01; B 2.76 0.16 -1.05; Zr 1.96 2.20 0.26; B -0.51 2.59 1.55; Zr -0.93 -0.60 -2.88; B -3.13 0.09 0.35; B 2.02 0.75 2.33; Zr -2.02 0.85 2.36; B -1.61 -1.60 2.49"}, "moving_most_across_the_top": "the guest", "at_the_end": {"neighbours": {"B": {"count": 9, "shortest_Å": 2.25, "mean_Å": 2.52}, "Zr": {"count": 5, "shortest_Å": 2.98, "mean_Å": 3.33}}, "charge_e": 0.98, "volume_Å³": 15.1, "moment_μB": 0.0}, "jump_Å": 2.91, "neighbours_left_behind": 8, "other_atoms_that_moved_over_1_Å": [], "band": [[0.0, 0.0], [0.3, 0.45], [0.8, 1.44], [1.5, 2.33], [2.2, 1.31], [2.8, 0.34], [2.9, 0.26]], "moved_with_spin": false, "rise_in_the_cell's_pressure_from_start_to_top_GPa": 0.68, "estimated_change_at_a_relaxed_volume_eV": {"barrier": 0.04}}}, {"hop": 4, "cell": 3, "between_sites_of": "Zr", "doubts": ["Some of these results are doubtful; see the notes after them."], "barrier_eV": {"r²SCAN": 2.69, "PBEsol": 2.73, "RPBE": 2.64}, "end_over_start_eV": {"r²SCAN": 1.96, "PBEsol": 1.75, "RPBE": 1.81}, "substitution_energy_eV": {"r²SCAN": 0.27, "PBEsol": 0.23, "RPBE": 0.22}, "binding_to_the_vacancy_eV": {"r²SCAN": -0.26, "PBEsol": -0.24, "RPBE": -0.23}, "activation_over_the_host's_own_atom_eV": {"r²SCAN": 2.1, "PBEsol": 2.23, "RPBE": 1.95}, "barrier_of_the_host's_own_atom_eV": {"r²SCAN": 0.85, "PBEsol": 0.74, "RPBE": 0.92}, "vacancy's_formation_energy_with_no_guest_eV": {"r²SCAN": 3.72, "PBEsol": 4.1, "RPBE": 3.45}, "log10_of_the_hop's_rate_per_s": {"100 °C": {"r²SCAN": -23.4, "PBEsol": -24.0, "RPBE": -22.7, "spread": 1.3}, "400 °C": {"r²SCAN": -7.0, "PBEsol": -7.3, "RPBE": -6.6, "spread": 0.7}}, "in_r²SCAN": {"with_no_vacancy": {"distance_from_the_site_Å": 0.1, "neighbours": {"B": {"count": 9, "shortest_Å": 2.18, "mean_Å": 2.39}, "Zr": {"count": 7, "shortest_Å": 2.86, "mean_Å": 3.22}}, "charge_e": 0.62, "volume_Å³": 14.9, "moment_μB": 0.0}, "at_the_start": {"neighbours": {"B": {"count": 9, "shortest_Å": 2.16, "mean_Å": 2.38}, "Zr": {"count": 6, "shortest_Å": 2.83, "mean_Å": 3.22}}, "charge_e": 0.77, "volume_Å³": 15.3, "moment_μB": 0.0, "atoms_near": "B 0.10 0.44 2.11; B -1.38 1.02 1.45; B 0.21 -0.32 -2.29; B -0.03 -2.27 0.58; B 1.52 0.63 -1.66; B 0.90 -1.39 1.66; B -1.39 0.32 -1.97; B -2.53 -0.17 0.61; B 2.50 0.73 -0.34; Zr 1.93 -1.80 -1.04; Zr -1.23 -2.25 -1.50; Zr -1.49 -1.46 2.60; Zr 2.63 0.32 2.09; Zr -2.52 2.23 -0.45; Zr -0.08 2.32 -2.49"}, "at_the_top": {"neighbours": {"B": {"count": 5, "shortest_Å": 2.19, "mean_Å": 2.37}, "Zr": {"count": 5, "shortest_Å": 2.88, "mean_Å": 3.23}}, "charge_e": 0.71, "volume_Å³": 18.9, "moment_μB": 1.1, "cell's_moment_μB": 1.1, "moment's_size_in_each_method_μB": {"r²SCAN": 1.0, "PBEsol": 0.0, "RPBE": 0.7}}, "moving_most_across_the_top": "the guest", "at_the_end": {"neighbours": {"B": {"count": 8, "shortest_Å": 2.18, "mean_Å": 2.5}, "Zr": {"count": 5, "shortest_Å": 3.22, "mean_Å": 3.42}}, "charge_e": 0.8, "volume_Å³": 17.1, "moment_μB": 0.0}, "jump_Å": 3.11, "neighbours_left_behind": 12, "other_atoms_that_moved_over_1_Å": ["B 1.0"], "band": [[0.0, 0.0], [0.4, 0.88], [1.5, 2.86], [2.4, 2.25], [2.8, 2.19], [2.8, 2.04], [3.0, 1.95], [3.1, 1.79]], "moved_with_spin": false, "rise_in_the_cell's_pressure_from_start_to_top_GPa": -0.22, "estimated_change_at_a_relaxed_volume_eV": {"barrier": -0.01}}, "notes_on_the_results": {"doubts": ["The guest's searched moment is over 1 μB from its moment under the settings in which the atoms were moved."]}}], "run_times": ["r²SCAN relaxations and elastic bands in our DFT code, for a hop into a vacancy, 4 runs (119 atoms): 21 to 36 s each on one H200.", "searches for lower electronic states, and single points in r²SCAN, PBEsol and RPBE, in our DFT code, 9 runs (119 to 120 atoms): 20 to 68 s each on one H200.", "a search for paths on the learned potential PET-MAD-S 1.6, 4 runs (119 atoms): 497 to 1,227 s each on 4 vCPUs (AMD EPYC, Intel Xeon).", "r²SCAN relaxations and elastic bands in our DFT code, for a hop into a vacancy, 4 runs (119 atoms): 190 to 404 s each on 16 vCPUs (AMD EPYC).", "r²SCAN relaxations in our DFT code, of a guest on the host's site, 4 runs (120 atoms): 66 to 117 s each on 8 vCPUs (AMD EPYC).", "searches for lower electronic states, and single points in r²SCAN, PBEsol and RPBE, in our DFT code, 4 runs (120 atoms): 462 to 568 s each on 16 vCPUs (AMD EPYC).", "r²SCAN relaxation of an element's crystal in our DFT code, 2 runs (1 to 2 atoms): 9 to 12 s each on 8 vCPUs (AMD EPYC).", "PBEsol relaxation of an element's crystal in our DFT code, 2 runs (1 to 2 atoms): 7 to 8 s each on 8 vCPUs (AMD EPYC).", "RPBE relaxation of an element's crystal in our DFT code, 2 runs (1 to 2 atoms): 6 to 9 s each on 8 vCPUs (AMD EPYC).", "searches for lower electronic states, and single points in r²SCAN, PBEsol and RPBE, in our DFT code, 2 runs (120 atoms): 23 to 24 s each on one H100."]}